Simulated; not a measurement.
{"formula": "BaLaReN4", "space_group": "P2_1/m", "property": "spin–orbit splittings at the band edges", "method": {"name": "r²SCAN with spin–orbit coupling", "program": "dft", "known_error": "In our tests on 11 semiconductors with no atom heavier than tellurium, r²SCAN's split-off energies were typically 5% under the measured ones (in Carrier and Wei, arXiv:cond-mat/0403409), while its gaps are usually too narrow, and its spin splittings have had only one test against measurement (Sakano et al., arXiv:1205.3005)."}, "notes": ["The bands, and so the gap, were made self-consistent with spin–orbit coupling, with no atom moved.", "The crystal has an inversion, which with time reversal keeps every level twofold, so no band's spins are split.", "Coordinates of k are in the reciprocal axes of the conventional cell.", "The remaining notes are on the crystal's structure and ground state.", "The gap in r²SCAN is typically 20 to 30% too narrow, by our tests."], "structure": {"cell": {"a": 6.213, "b": 5.959, "c": 7.467, "beta": 107.06}, "sites": [["Ba", "2e", 0.2129, 0.25, 0.4271], ["La", "2e", 0.2839, 0.25, 0.9492], ["Re", "2e", 0.7441, 0.25, 0.821], ["N", "2e", 0.9244, 0.25, 0.0574], ["N", "2e", 0.9282, 0.25, 0.6716], ["N", "4f", 0.4432, 0.5088, 0.2147]], "relaxed_in": "r²SCAN", "starting_structure": "a calculated one from the Alexandria database"}, "values": {"r²SCAN_gap_without_the_coupling_eV": 2.57, "r²SCAN_gap_with_the_coupling_eV": 2.57, "valence_top_at": "near k = (0.5, 0.08, 0)", "conduction_bottom_at": "near k = (0.21, 0, −0.02)", "valence_spin_splitting_meV": 0, "valence_spin_splitting_coefficient_α_eV_Å": 0, "conduction_spin_splitting_meV": 0, "conduction_spin_splitting_coefficient_α_eV_Å": 0}, "ground_state": {"method": "r²SCAN", "program": "dft", "energy_above_hull_meV_per_atom": 0, "magnetic_order": "none"}, "notes_on_the_results": {"notes": ["Without the coupling, neither edge is a threefold level that lies clear of the other bands, so no split-off energy is given."]}, "run_times": {"this_property": ["r²SCAN+SOC single point with band energies (14 atoms, 36 k-points, with a search for the band edges over many further k-points): 16 s on 16 vCPUs (AMD EPYC)."]}}